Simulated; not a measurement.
{"formula": "CdGeAsP", "space_group": "I2_12_12_1", "property": "point defect", "of": {"defect": "Li on Cd's site"}, "method": {"name": "DD-RSH-CAM supercell at one k-point, with the atoms held where r²SCAN left them after a search in PBEsol, and corrected for its size", "program": "VASP 6.6.1, with our DFT code for the band gap and the permittivities, and pydefect 0.10.1 for the correction", "known_error": "Four deep acceptors' levels were 0.4 to 1.2 eV deeper than measured."}, "notes": ["Charges from +1 to −1 were calculated, in a supercell of 48 atoms whose images lie 10.8 Å apart. There, at one mean-value k-point, away from Γ, VASP relaxed nine defect structures with PBEsol, and then, with r²SCAN, the best at each charge that the defect held. A relaxation stops, often at its first step in the second functional, once it is predicted to gain under 4 meV more in the first or 8 meV in the second, and that gain is counted. One that runs out of steps may have up to 50 meV left. The size correction (after Kumagai and Oba) uses a static permittivity of 14.8 to 14.9 by axis.", "Only the nearest neighbours are listed, so longer bonds may be left out.", "A shallow level's depth isn't the hybrid's own, since the model takes its mass and permittivity from the study in r²SCAN."], "caution": "Some of these results are doubtful; see the notes after them.", "structure": {"cell": {"a": 5.821, "b": 5.907, "c": 11.077}, "sites": [["Cd", "4c", 0, 0.25, 0.1162], ["Ge", "4c", 0, 0.25, 0.622], ["As", "4a", 0.2748, 0, 0.25], ["P", "4b", 0.25, 0.5369, 0]], "relaxed_in": "r²SCAN", "starting_structure": "a calculated one from the Materials Project"}, "values": {"host_band_gap_eV": 1.1, "stable_charges": [0, -1], "transition_levels": [{"charges": "0/-1", "above_valence_band_eV": 0.02, "below_conduction_band_eV": 1.08, "kind": "shallow acceptor"}]}, "ground_state": {"method": "r²SCAN", "program": "our DFT code", "energy_above_hull_meV_per_atom": 6, "magnetic_order": "none"}, "notes_on_the_results": {"notes": ["VASP then ran DD-RSH-CAM on three of the defect's structures and on the perfect cell, with the atoms held. Those are the states that were stable in r²SCAN or might become so, and the hybrid hasn't tested any other charge. The valence-band top is the perfect cell's highest level, moved by r²SCAN's step from its k-point to the true top, and the gap of 1.1 eV is DD-RSH-CAM's by our DFT code. DD-RSH-CAM's share of exact exchange falls from 100% at short range to 8% at long range, which is the inverse of the crystal's electronic permittivity, and is half way between at 0.4 Å.", "As the Fermi level rises through the gap, the defect's charge goes from 0 to −1. (0/−1) is shallow: no deeper state of its hole was found, and a hydrogen-like model with a calculated band mass of 0.28 free-electron masses binds it by roughly 0.018 eV. No positive state was found to be stable in the gap (though the crossing (+1/−1) lies only 0.06 eV inside the valence band).", "Counting from the valence-band top, the study from r²SCAN's energies, in HSE06's gap of 1.1 eV, has (0/−1) shallow, about 0.018 eV from the valence-band top by a hydrogen-like model.", "At a charge of −1, it has 2 P at 2.47 Å and 2 As at 2.52 Å, where Cd had 2 P at 2.58 Å and 2 As at 2.63 Å.", "In DD-RSH-CAM some of the charge is in a band at a charge of 0, so that state is left out.", "These further numbers aren't settled. A state at a charge of 0 isn't counted, since some of the charge is in a band. If it is counted, then by DD-RSH-CAM's own states, at +1, 0 and −1, (0/−1) lies 0.08 eV above the valence-band top. The energy of so spread a hole depends on the cell. At its one k-point, the perfect crystal's highest filled level lies 0.20 eV below the valence-band top, and the hole gains up to 0.15 eV by exchange with itself.", "The remaining notes are on the crystal's structure and ground state.", "At its size, the gap in r²SCAN is typically 20 to 40% too narrow, by our tests, and can be under half the real one."]}, "run_times": {"this_property": ["Our DFT code, r²SCAN DFPT permittivity and Born charges with their ground state (8 atoms, 200 k-points, further k-points of its own for the field's response): 2.4 min on 16 vCPUs (AMD EPYC).", "Our DFT code, RPA@r²SCAN dielectric matrix at one q-point with its ground state (8 atoms, 4 k-points, 794 empty bands, 150 eV screening cutoff): 9 s on 16 vCPUs (AMD EPYC).", "Our DFT code, DD-RSH-CAM single point (8 atoms, 75 k-points): 34 s on 16 vCPUs (AMD EPYC).", "Our DFT code, DD-RSH-CAM's screened stand-in single point with band energies (8 atoms, 75 k-points, bands at 3 k-points): 52 s on 16 vCPUs (AMD EPYC).", "Our DFT code, r²SCAN single point (8 atoms, 48 k-points): 10 s on 4 vCPUs (Intel Xeon Platinum 8259CL).", "Our DFT code, HSE06 single point with band energies (8 atoms, 75 k-points, bands at 3 k-points): 67 s on 16 vCPUs (AMD EPYC).", "Our DFT code, r²SCAN single point with band energies (8 atoms, 5×5×5 k-mesh, bands at 4 k-points): 13 s on 4 vCPUs (Intel Xeon).", "Our DFT code, r²SCAN DFPT Γ-point phonons, permittivity and Born charges with their ground state (8 atoms, 200 k-points, further k-points of its own for the field's response): 2.5 min on 16 vCPUs (AMD EPYC).", "pydefect, finite-size charge corrections, 10 runs: 2 to 3 s each on 4 vCPUs, summing to 21 s.", "Its runs, timed or not, include those on the perfect crystal, and the semilocal search for the defect's structures."]}}